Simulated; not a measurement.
{"title": "an adsorbed TiF₃ taking F from the terrace, and leaving as TiF₄, on Ti(0001) with 4 F on the cell's terrace", "sort": "a metal adatom's uptake of a ligand, and its desorption", "process": "chemical etching, by neutral molecules or atoms in a vacuum, with no ions, light or solvent", "equation": "*TiF₃ + *F → TiF₄(g)", "notation": "A star marks an atom or group that is bound to the metal, and (g) one molecule in the gas. The adatom is written with every ligand that touches it, whether or not that also touches the terrace.", "surface": "Ti(0001), with one Ti adatom as *TiF₃, and 4 further F on the terrace in each cell (3.4 per nm²). A learned potential relaxed 240 arrangements, and DFT 3 of the lowest that have just those ligands on the adatom, a further F near it and a whole terrace. The lowest that kept those ligands and the terrace in DFT began the search for paths. But the energies count from a form that r²SCAN+rVV10 puts about 0.09 eV lower. It came from a later check, which compared the minima that DFT had already met with any new ones that a learned potential proposed and DFT relaxed, with the further F at any distance. Another may be lower still.", "series": [{"series": "A metal's adatom takes a ligand from the terrace and desorbs (the element that it takes: F; the atoms of that element that it already has: 3; its other ligands, which are O atoms: 0; the atoms of that element on the cell's terrace: 4)", "what_changes": "the metal and its face", "here": "Ti on Ti(0001)"}, {"series": "A metal's adatom takes a ligand from the terrace and desorbs (the metal and its face: Ti on Ti(0001); the atoms of that element that it already has: 3; its other ligands, which are O atoms: 0; the atoms of that element on the cell's terrace: 4)", "what_changes": "the element that it takes", "here": "F"}, {"series": "A metal's adatom takes a ligand from the terrace and desorbs (the metal and its face: Ti on Ti(0001); the element that it takes: F; its other ligands, which are O atoms: 0; the atoms of that element on the cell's terrace: 4)", "what_changes": "the atoms of that element that it already has", "here": 3}, {"series": "A metal's adatom takes a ligand from the terrace and desorbs (the metal and its face: Ti on Ti(0001); the element that it takes: F; the atoms of that element that it already has: 3; its other ligands, which are O atoms: 0)", "what_changes": "the atoms of that element on the cell's terrace", "here": 4}], "method": {"slab": "The slab was cut from the bulk crystal, with 4 atomic layers. The lowest 2 are held at the bulk's places. For this record DFT relaxed all but the 32 held atoms of the slab's 72 (Ti₆₅F₇), in a periodic cell of 11.71 by 11.71 Å at 120° (1.19 nm²) that is 22.5 Å high.", "dft": "Plane-wave PAW DFT, with a cutoff of 570 eV (around which the plane waves fade out), a 3×3 mesh of k-points centred on Γ, Gaussian smearing of 0.2 eV and a dipole correction. Each gas is one molecule in a box, at the same cutoff. Structures were converged on r²SCAN+rVV10's own forces, to 0.03 eV/Å unless a doubt says otherwise, by our optimiser, in which a learned potential only chooses the next point. Each energy is then a single point with a search for lower electronic states, magnetic ones included. That search keeps the metal's magnetic order.", "search": "Paths were searched with the potential PET-MAD (PET-MAD-S 1.6, learned from r²SCAN without spin), with D3(BJ) added. From 2 choices of reacting atoms it relaxed 421 poses with the bonds half made, tried to climb from 6 of them to saddles, and drove the bonds from 40 other starts, and found 45 paths, repeats included. The choices were of these sorts: with F pulled along the terrace; with F pulled off the terrace. 6 of the lowest paths were then tried in DFT. The record gives the lowest, preferring those without side reactions. Each saddle has a negative curvature in DFT, and was followed down on both sides. A lower path, or another reaction altogether, may exist. Beside those counts, a second search from 45 new starts, with another learned potential, offered DFT one further path. A further search with the first potential set a terrace's F down all around the group, and pulled it in from 8 places where it came to rest. That gave no path, or none that looked clearly better, for DFT to follow. The path leaves out a move of over 1 Å on the terrace. So a learned potential tried 257 hops, turns and uptakes, in search of a whole route, with any minima that the terrace's symmetry or an exchange of like atoms relates taken as one. DFT sized 2 routes, by a few steps of relaxation at new minima, and across the proposed modes of new saddles.", "zero_point_terms": "They are harmonic, from the vibrations of 10 atoms at and around the reacting bonds, with all the others held.", "warnings": "The optimiser's points go through the program's interface for dynamics, which can warn of a trajectory's energy whenever the search jumps to an unrelated structure. A real change of electronic state at a given structure shows against its single point, and is then listed as a doubt."}, "known_errors": ["This sort of step hasn't been checked against measurements. In a related check of 14 measured bonds of H, O, Cl and I atoms to metals, r²SCAN+rVV10 overbound by a mean 12% (28% in the four with a halogen), where RPBE erred by 5%.", "In 25 such steps whose site and path were searched again, from other seeds and harder, the barrier moved by a mean 0.09 eV (16%). It fell by 0.1 to 0.2 eV in four, and rose by 0.1 to 0.5 eV in six. ", "Energies are electronic ones, extrapolated to no smearing, with no zero-point, thermal or entropy terms and no spin–orbit coupling. They hold for this slab and coverage, and the slab's size wasn't varied for this case.", "The adatom stands for one that a step edge, an ion or earlier etching has supplied, and the cost of making it isn't included. Real metals often etch through a thicker reacted layer, or as dimers and trimers, which weren't calculated."], "doubts": ["Some of these results are doubtful; see the notes after them."], "reacting_bonds": {"mechanism_searched": "The adatom binds one more F, which may also stay bound to the terrace. The path ends at the adsorbed TiF₄, if that has a minimum, and the desorption is then given only as an energy.", "bonds_to_form": ["Ti65–F69"], "bonds_free_to_break_or_stay": ["Ti60–F69", "Ti57–F69", "Ti61–F69"]}, "outcome": "One saddle was found on the path. The step's largest rise is from the surface before the step to the products apart. The barrier counts from before a move of 2.0 Å to the path's start, whose own saddle wasn't located. At the path's end the new ligand is on 2 terrace atoms.", "values": [{"quantity": "barrier", "definition": "The energy of the saddle less that of the surface before the step. The path itself starts 0.33 eV above the latter, and no saddle between those two was converged.", "eV": {"r²SCAN+rVV10": 0.65, "rev-vdW-DF2": 0.63, "RPBE": 0.79}, "agreement": "The slab's 2 methods with dispersion span 0.02 eV, or 3% of r²SCAN+rVV10's value.", "zero_point_term_to_add_eV": {"r²SCAN+rVV10": -0.03}}, {"quantity": "reverse barrier", "definition": "The energy of the saddle less that of the path's end.", "eV": {"r²SCAN+rVV10": 0.23, "rev-vdW-DF2": 0.21, "RPBE": 0.15}, "agreement": "The slab's 2 methods with dispersion span 0.02 eV, or 9% of r²SCAN+rVV10's value.", "zero_point_term_to_add_eV": {"r²SCAN+rVV10": -0.02}}, {"quantity": "largest rise", "definition": "Each method's own largest rise from one state to a later one, between the reactants and the products, among the states that it calculated. In r²SCAN+rVV10 it's from the surface before the step to the products apart.", "eV": {"r²SCAN+rVV10": 4.34, "rev-vdW-DF2": 4.36, "RPBE": 3.03}, "agreement": "The slab's 2 methods with dispersion span 0.02 eV, or 0% of r²SCAN+rVV10's value.", "zero_point_term_to_add_eV": {"r²SCAN+rVV10": -0.02}}, {"quantity": "reaction energy", "definition": "The energy of the products apart less that of the surface before the step. It's negative where the step releases energy. The surface after is the lowest of 3 relaxed forms.", "eV": {"r²SCAN+rVV10": 4.34, "rev-vdW-DF2": 4.36, "RPBE": 3.03}, "zero_point_term_to_add_eV": {"r²SCAN+rVV10": -0.02}}, {"quantity": "reaction energy before anything leaves", "definition": "The energy of the path's end less that of the surface before the step. The path's end may not be the adsorbed product's lowest form.", "eV": {"r²SCAN+rVV10": 0.42, "rev-vdW-DF2": 0.42, "RPBE": 0.65}, "zero_point_term_to_add_eV": {"r²SCAN+rVV10": -0.01}}, {"quantity": "desorption energy of what leaves", "definition": "The energy of the products apart less that of the path's end. It includes the surface's relaxation afterwards, and no barrier to it was searched for. The path's end may not be the adsorbed product's lowest form.", "eV": {"r²SCAN+rVV10": 3.91, "rev-vdW-DF2": 3.94, "RPBE": 2.38}, "zero_point_term_to_add_eV": {"r²SCAN+rVV10": -0.02}}, {"quantity": "reaction energy to the lowest adsorbed product found", "definition": "The energy of the lowest adsorbed product found, less that of the surface before the step. It came from a later check, which compared the minima that DFT had already met with any new ones that a learned potential proposed and DFT relaxed. No path to it is given. In it the adatom is on 6 terrace atoms, and has F at 1.96 Å (on 1 terrace atom), F at 1.98 Å (on 1 terrace atom), F at 2.08 Å (on 2 terrace atoms) and F at 2.08 Å (on 2 terrace atoms).", "eV": {"r²SCAN+rVV10": 0.35, "rev-vdW-DF2": 0.4, "RPBE": 0.59}}, {"quantity": "desorption energy from the lowest adsorbed product found", "definition": "The energy of the products apart less that of this adsorbed product. No barrier to it was searched for.", "eV": {"r²SCAN+rVV10": 3.99, "rev-vdW-DF2": 3.96, "RPBE": 2.44}}], "rate_constants": {"about": "log₁₀ of rates in s⁻¹ over one saddle at one site, by harmonic transition-state theory. Each takes its method's energies, and r²SCAN+rVV10's quantum vibrations of the atoms that the zero-point terms cover, with those under 50 cm⁻¹ raised to that. The spread is that of the methods with dispersion. It isn't the whole error, since tunnelling, other paths, anharmonic motion and the other atoms' entropy are left out. None is given where a barrier is too low for the theory, or from a molecule that the method binds by under 3kT. They haven't been checked against measurements, and aren't rates of growth or etching.", "tables": [{"of": "From the surface before the step over the saddle. The products lie above this saddle, so the whole step can be far slower.", "rates": [{"celsius": 25, "log10_per_second": {"r²SCAN+rVV10": 2.1, "rev-vdW-DF2": 2.4, "RPBE": -0.3}, "spread_in_decades": 0.3}, {"celsius": 250, "log10_per_second": {"r²SCAN+rVV10": 6.8, "rev-vdW-DF2": 6.9, "RPBE": 5.4}, "spread_in_decades": 0.1}, {"celsius": 600, "log10_per_second": {"r²SCAN+rVV10": 9.3, "rev-vdW-DF2": 9.4, "RPBE": 8.5}, "spread_in_decades": 0.1}]}, {"of": "Backwards from the path's end over the saddle.", "rates": [{"celsius": 25, "log10_per_second": {"r²SCAN+rVV10": 9.2, "rev-vdW-DF2": 9.5, "RPBE": 10.6}, "spread_in_decades": 0.3}, {"celsius": 250, "log10_per_second": {"r²SCAN+rVV10": 10.9, "rev-vdW-DF2": 11.1, "RPBE": 11.7}, "spread_in_decades": 0.2}, {"celsius": 600, "log10_per_second": {"r²SCAN+rVV10": 11.8, "rev-vdW-DF2": 11.9, "RPBE": 12.2}, "spread_in_decades": 0.1}]}]}, "notes": ["In the surface after the step the other adsorbed F atoms are in the lowest arrangement that was relaxed for this record, so the energies to the gas include their rearranging.", "rev-vdW-DF2's values are less sure, since the program warned of the surface before the step, the saddle, the path's end and the surface after the step (unconfirmed state).", "In rev-vdW-DF2 the atoms' moments differ much from r²SCAN+rVV10's in the surface before the step, the saddle, the path's end and the surface after the step.", "In RPBE the atoms' moments differ much from r²SCAN+rVV10's in the surface before the step, the saddle, the path's end and the surface after the step."], "states": {"about": "All of these are r²SCAN+rVV10's, unless a key names another method. An atom's number is its place in the cell, and a bonded neighbour is any atom within about 1.3 times the sum of the covalent radii, which at a saddle can be a mere contact. Energies count from the surface before the step, with any arriving gas far away. An imaginary wavenumber is from DFT's curvature along a direction that the optimiser's model gave, so its size is a lower limit. Bader's charges are left out where their basins were doubtful, and on a slab with covalent bonds between like atoms, where their signs can mislead. Löwdin's are on another scale, and are too positive by the electrons that their orbitals miss, as their mean shows. Atoms' moments are Hirshfeld's. Where a molecule has no bound empty level, its LUMO is a state of its box. A d band's centre is taken from 10 eV below the Fermi level to 5 eV above. The dipole is the whole cell's, and is positive where its positive end is on top.", "in_order": [{"state": "the surface before the step", "is": "a minimum", "energy_eV": 0.0, "lengths_Å": {"Ti65–F69": 4.53, "Ti60–F69": 2.09, "Ti57–F69": 2.09, "Ti61–F69": 2.08}, "bonded_neighbours_Å": {"Ti57": "F69 2.09, 9 Ti at 2.78 to 3.04", "Ti60": "F68 2.06, F69 2.09, 10 Ti at 2.84 to 3.12", "Ti61": "F69 2.08, F72 2.11, 9 Ti at 2.73 to 3.12", "Ti65": "F68 1.93, F66 1.93, F67 1.94, Ti55 2.43, Ti51 3.06, Ti60 3.10, Ti54 3.10", "F69": "Ti61 2.08, Ti57 2.09, Ti60 2.09"}, "loewdin_charges_e": {"Ti57": 0.34, "Ti60": 0.56, "Ti61": 0.47, "Ti65": 0.97, "F69": -0.51, "mean of all atoms": 0.15}, "moments_muB": {"cell": 11.02, "Ti57": -0.89, "Ti60": -0.52, "Ti61": -0.4, "Ti65": 0.25, "F69": -0.04}, "work_function_eV": 3.91, "d_band_centres_from_the_fermi_level_eV": {"Ti57": 0.96, "Ti60": 0.88, "Ti61": 0.93, "Ti65": 0.53}, "cell's_moment_by_method_muB": {"r²SCAN+rVV10": 11.0, "rev-vdW-DF2": 8.7, "RPBE": 12.2}, "dipole_e_Å": 0.13}, {"state": "the path's start", "is": "a minimum", "energy_eV": 0.33, "lengths_Å": {"Ti65–F69": 3.6, "Ti60–F69": 2.16, "Ti57–F69": 2.08, "Ti61–F69": 3.87}, "other_bonds_since_the_reactants": "Ti49–F71, Ti53–F71 and Ti56–F69 formed, and Ti63–F71 and Ti64–F71 parted"}, {"state": "the saddle", "is": "a saddle", "energy_eV": 0.65, "lengths_Å": {"Ti65–F69": 2.82, "Ti60–F69": 2.08, "Ti57–F69": 2.81, "Ti61–F69": 4.16}, "angles_deg": {"Ti60–F69–Ti65": 80, "Ti57–F69–Ti65": 148, "Ti61–F69–Ti65": 121}, "imaginary_wavenumber_per_cm": 141, "bonded_neighbours_Å": {"Ti57": "9 Ti at 2.74 to 3.02", "Ti60": "F69 2.08, F68 2.19, 10 Ti at 2.73 to 3.19", "Ti61": "F72 2.10, 9 Ti at 2.74 to 3.06", "Ti65": "F67 1.95, F66 1.95, F68 2.01, Ti55 2.39, Ti54 3.02, Ti51 3.07, Ti60 3.19, Ti59 3.27, Ti56 3.37", "F69": "Ti56 2.02, Ti60 2.08"}, "loewdin_charges_e": {"Ti57": 0.23, "Ti60": 0.49, "Ti61": 0.34, "Ti65": 0.94, "F69": -0.54, "mean of all atoms": 0.15}, "moments_muB": {"cell": 9.71, "Ti57": -1.18, "Ti60": -0.89, "Ti61": -0.79, "Ti65": -0.1, "F69": -0.05}, "work_function_eV": 3.86, "dipole_e_Å": 0.16, "other_bonds_since_the_reactants": "Ti49–F71, Ti53–F71, Ti56–F69 and Ti59–F68 formed, and Ti63–F71 and Ti64–F71 parted"}, {"state": "the path's end", "is": "a minimum", "energy_eV": 0.42, "lengths_Å": {"Ti65–F69": 2.08, "Ti60–F69": 2.21, "Ti57–F69": 3.52, "Ti61–F69": 4.62}, "bonded_neighbours_Å": {"Ti57": "9 Ti at 2.71 to 3.06", "Ti60": "F68 2.20, F69 2.21, 10 Ti at 2.77 to 3.07", "Ti61": "F72 2.10, 9 Ti at 2.74 to 3.07", "Ti65": "F66 1.96, F67 1.98, F68 2.07, F69 2.08, Ti55 2.39, Ti60 3.05, Ti54 3.05, Ti51 3.05, Ti56 3.20, Ti59 3.27", "F69": "Ti65 2.08, Ti56 2.08, Ti60 2.21"}, "loewdin_charges_e": {"Ti57": 0.19, "Ti60": 0.47, "Ti61": 0.34, "Ti65": 0.96, "F69": -0.52, "mean of all atoms": 0.15}, "moments_muB": {"cell": 9.5, "Ti57": -1.26, "Ti60": -1.01, "Ti61": -0.78, "Ti65": 0.02, "F69": -0.04}, "work_function_eV": 3.92, "dipole_e_Å": 0.12, "other_bonds_since_the_reactants": "Ti49–F71, Ti53–F71, Ti56–F69 and Ti59–F68 formed, and Ti63–F71 and Ti64–F71 parted"}, {"state": "the surface after the step", "is": "a minimum", "bonded_neighbours_Å": {"Ti57": "9 Ti at 2.75 to 2.95", "Ti60": "9 Ti at 2.75 to 2.98", "Ti61": "F72 2.10, 9 Ti at 2.79 to 2.98"}, "loewdin_charges_e": {"Ti57": 0.19, "Ti60": 0.2, "Ti61": 0.34, "mean of all atoms": 0.17}, "moments_muB": {"cell": 4.94, "Ti57": -1.35, "Ti60": -1.42, "Ti61": -0.96}, "work_function_eV": 3.99, "cell's_moment_by_method_muB": {"r²SCAN+rVV10": 4.9, "rev-vdW-DF2": 10.5, "RPBE": 6.9}, "dipole_e_Å": 0.05}, {"state": "the leaving gas", "is": "a molecule of TiF₄", "lengths_Å": {"Ti65–F69": 1.75}, "bonded_neighbours_Å": {"Ti65": "F69 1.75, F67 1.75, F68 1.75, F66 1.75", "F69": "Ti65 1.75"}, "bader_charges_e": {"Ti65": 2.42, "F69": -0.61}, "loewdin_charges_e": {"Ti65": 1.72, "F69": -0.4, "mean of all atoms": 0.02}, "homo_lumo_gap_eV": {"r²SCAN+rVV10": 6.94}}]}, "structures": {"about": "Positions in Å of the reacting groups and the atoms that hold them, with the vacuum along +z. The minima and saddles are r²SCAN+rVV10's. The slab is periodic in its plane, so two bonded atoms may be printed a cell apart.", "the path's start": "Ti51 -1.27 5.90 13.43; Ti54 2.79 3.59 13.30; Ti55 1.43 5.93 12.43; Ti56 -0.01 8.35 12.86; Ti57 1.56 10.90 12.91; Ti59 4.37 5.97 12.87; Ti60 2.79 8.29 13.42; Ti61 4.39 11.01 12.99; Ti65 1.44 5.85 14.87; F66 -0.44 5.85 15.29; F67 2.43 4.21 15.20; F68 2.52 7.39 15.29; F69 1.12 9.38 14.26", "the saddle": "Ti51 -1.27 5.89 13.41; Ti54 2.77 3.57 13.21; Ti55 1.37 5.85 12.33; Ti56 0.02 8.34 12.95; Ti57 1.48 10.97 12.88; Ti59 4.34 6.06 13.08; Ti60 2.84 8.34 13.18; Ti61 4.39 10.98 13.01; Ti65 1.51 5.87 14.71; F66 -0.36 6.00 15.23; F67 2.49 4.24 15.10; F68 3.24 6.90 14.78; F69 1.27 8.68 14.50", "the path's end": "Ti51 -1.27 5.85 13.38; Ti54 2.75 3.60 13.27; Ti55 1.37 5.84 12.29; Ti56 0.03 8.33 13.02; Ti57 1.46 11.03 12.83; Ti59 4.33 6.03 13.05; Ti60 2.80 8.34 13.20; Ti61 4.38 10.97 13.02; Ti65 1.49 6.01 14.67; F66 -0.40 5.87 15.19; F67 2.40 4.31 15.11; F68 3.38 6.85 14.72; F69 1.21 8.07 14.72"}, "notes_on_the_results": {"doubts": ["This slab's lowest state is magnetic in r²SCAN+rVV10, and more weakly so in RPBE, which wasn't checked against a measurement.", "By the path's start, Ti63–F71 parted too. The equation doesn't show that, and the energies include it."]}, "run_times": ["search for an adatom's site with the learned potential PET-MAD and D3(BJ), 2 runs (72 atoms): 440 to 460 s each on 16 vCPUs (AMD EPYC).", "r²SCAN+rVV10 relaxation, with the learned potential PET-MAD choosing the steps, 13 runs (67 to 72 atoms): 409 to 1,513 s each on 32 vCPUs (AMD EPYC, AMD EPYC 9755, Intel Xeon, Intel Xeon 6975P-C).", "r²SCAN+rVV10 single point, with a search for lower electronic states, 15 runs (67 to 72 atoms): 336 to 1,384 s each on 32 vCPUs (AMD EPYC, AMD EPYC 9755, Intel Xeon).", "r²SCAN+rVV10 relaxations of a molecule in the DFT code, from several shapes and spins (5 atoms): 110 s on 8 vCPUs (AMD EPYC).", "starts for a second search with the learned potential PET-MAD and D3(BJ), 2 runs (72 atoms): 201 to 221 s each on 8 vCPUs (Intel Xeon).", "searches for saddles and their ends with a learned potential, and not DFT, 7 runs (72 atoms): 33 to 98 s each on one shared H100.", "single points on a second search's paths with the learned potential PET-MAD and D3(BJ), 2 runs (72 atoms): 32 to 39 s each on 4 vCPUs (Intel Xeon).", "search for the step's paths with the learned potential PET-MAD and D3(BJ), 2 runs (72 atoms): 1,354 to 2,169 s each on 16 vCPUs (AMD EPYC).", "r²SCAN+rVV10 search for saddles and their ends in the DFT code, with the learned potential PET-MAD choosing the steps (72 atoms): 11,452 s on 32 vCPUs (Intel Xeon).", "relaxations with the learned potential PET-MAD and D3(BJ) (67 atoms): 281 s on 8 vCPUs (AMD EPYC).", "r²SCAN+rVV10 relaxation of a molecule in the DFT code, with the learned potential PET-MAD choosing the steps, 2 runs (5 atoms): 14 to 62 s each on 8 vCPUs (AMD EPYC, Intel Xeon).", "r²SCAN+rVV10 single point of a molecule in the DFT code, with a search for lower electronic states, 2 runs (5 atoms): 18 to 80 s each on 8 vCPUs (AMD EPYC, Intel Xeon).", "rev-vdW-DF2 single point of a molecule in the DFT code, with a search for lower electronic states (5 atoms): 33 s on 8 vCPUs (Intel Xeon).", "RPBE single point of a molecule in the DFT code, with a search for lower electronic states (5 atoms): 22 s on 8 vCPUs (Intel Xeon).", "rev-vdW-DF2 single point, with a search for lower electronic states, 2 runs (72 atoms): 999 to 1,422 s each on 32 vCPUs (AMD EPYC 9755).", "RPBE single point, with a search for lower electronic states, 2 runs (72 atoms): 419 to 432 s each on 32 vCPUs (AMD EPYC 9755).", "rev-vdW-DF2 single points on 3 structures in the DFT code, with a search for lower electronic states (72 atoms): 2,268 s on 32 vCPUs (AMD EPYC).", "RPBE single points on 3 structures in the DFT code, with a search for lower electronic states (72 atoms): 1,093 s on 32 vCPUs (Intel Xeon).", "r²SCAN+rVV10 force constants by finite differences in the DFT code, 4 runs (67 to 72 atoms): 2,148 to 4,195 s each on 32 vCPUs (AMD EPYC, AMD EPYC 9755, Intel Xeon).", "r²SCAN+rVV10 force constants by finite differences in the DFT code (5 atoms): 301 s on 8 vCPUs (Intel Xeon).", "search for paths from an adatom's other sides with the learned potential PET-MAD and D3(BJ) (72 atoms): 1,162 s on 16 vCPUs (AMD EPYC).", "relaxations with a learned potential, and not DFT (72 atoms): 1 s on one shared H100.", "r²SCAN+rVV10 rough relaxation of a proposed saddle across its mode in the DFT code, with the learned potential PET-MAD choosing the steps, 10 runs (72 atoms): 752 to 1,223 s each on 32 vCPUs (AMD EPYC 9755, Intel Xeon 6975P-C).", "r²SCAN+rVV10 rough relaxation of a proposed minimum in the DFT code, with the learned potential PET-MAD choosing the steps, 8 runs (72 atoms): 799 to 1,447 s each on 32 vCPUs (AMD EPYC 9755, Intel Xeon 6975P-C)."]}